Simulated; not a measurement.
{"formula": "BaCu2SnSeS3", "space_group": "P1", "property": "Seebeck coefficient against doping and temperature", "of": {"carriers": "electrons"}, "method": {"name": "Boltzmann equation at a constant relaxation time, on HSE06's bands with spin–orbit coupling, as our own script fitted them to its levels and r²SCAN's", "program": "The DFT code and BoltzTraP2 26.3.1", "known_error": "In our only tests with gaps over 1 eV in r²SCAN, on three oxides and TiCoSb, whose gaps reach 2.2 eV, it fell short of all 14 measured coefficients, typically by a third."}, "notes": ["BoltzTraP2 interpolated the bands from 325 k-points that symmetry leaves distinct, and misses further points near the edges by about 1 meV.", "Each mass is that of one parabolic band with as many electrons and the same conductivity or Seebeck coefficient.", "The values without an axis are for grains of all orientations side by side. In so low a symmetry the axes are the conductivity's principal ones, which are found anew at each doping and temperature.", "While one sign of carrier conducts, the coefficient depends on how the relaxation time changes with energy, and not on its length. The second set of values has scattering in proportion to the density of states, which in doped crystals missed measurements by more, nearly always falling short, and sometimes had the wrong sign.", "The highest power factor is sought among the dopings of 10¹⁷ to 10²¹ per cm³ that give the coefficient the carriers' own sign, and leave the Fermi level within 0.5 eV of the gap.", "Doping only moves the Fermi level in the static crystal's bands, which is crude at 10²¹ per cm³. Phonon drag and polarons are left out, and whether the crystal can be so doped or so heated isn't calculated.", "The remaining notes are on the crystal's structure and ground state.", "r²SCAN+rVV10 puts Cu's and Ag's filled d levels too high, so such a compound's gap is typically 0.6 to 1.1 eV too narrow, and can close."], "caution": "The crystal's structure or ground state is in some doubt; see the notes after the results.", "structure": {"cell": {"a": 6.273, "b": 6.442, "c": 6.338, "alpha": 60.68, "beta": 60.45, "gamma": 79.04}, "sites": [["Ba", "1a", 0, 0, 0], ["Cu", "1a", 0.1981, 0.6132, 0.6552], ["Cu", "1a", 0.7738, 0.3732, 0.4918], ["Sn", "1a", 0.4936, 0.4932, 0.0094], ["Se", "1a", 0.4927, 0.8483, 0.5853], ["S", "1a", 0.1379, 0.4909, 0.4174], ["S", "1a", 0.5048, 0.1598, 0.9288], ["S", "1a", 0.8502, 0.4955, 0.0648]], "relaxed_in": "r²SCAN+rVV10", "starting_structure": "a calculated one from the Open Quantum Materials Database"}, "values": {"net_doping_per_cm3": [1e+18, 1e+19, 1e+20, 1e+21], "seebeck_coefficient_microvolt_per_K": {"300 K": [-351, -166, -49, -28], "600 K": [-445, -252, -101, -48], "900 K": [-516, -322, -156, -64]}, "seebeck_coefficient_with_scattering_by_density_of_states_microvolt_per_K": {"300 K": [-299, -121, -13, 61], "600 K": [-384, -192, -34, 71], "900 K": [-442, -247, -71, 59]}, "seebeck_coefficient_by_axis_microvolt_per_K": {"best conducting": {"300 K": [-350, -166, -49, -31], "600 K": [-445, -253, -103, -49], "900 K": [-517, -323, -157, -65]}, "second": {"300 K": [-351, -166, -48, -29], "600 K": [-444, -251, -99, -50], "900 K": [-513, -319, -152, -66]}, "third": {"300 K": [-352, -167, -48, -21], "600 K": [-446, -254, -103, -42], "900 K": [-518, -323, -158, -60]}}, "conductivity_over_relaxation_time_1e18_per_ohm_m_s": {"300 K": [0.084, 0.82, 6.4, 24], "600 K": [0.074, 0.73, 5.8, 21], "900 K": [0.058, 0.57, 4.5, 18]}, "conductivity_over_relaxation_time_by_axis_1e18_per_ohm_m_s": {"best conducting": {"300 K": [0.11, 1.1, 8.7, 34], "600 K": [0.1, 0.98, 7.8, 29], "900 K": [0.078, 0.76, 6.1, 24]}, "second": {"300 K": [0.087, 0.84, 6.6, 23], "600 K": [0.076, 0.74, 5.9, 20], "900 K": [0.059, 0.57, 4.6, 17]}, "third": {"300 K": [0.052, 0.51, 4.1, 16], "600 K": [0.047, 0.46, 3.7, 14], "900 K": [0.037, 0.36, 2.9, 11]}}, "fermi_level_above_the_conduction_band_bottom_eV": {"300 K": [-0.04, 0.03, 0.2, 0.48], "600 K": [-0.14, -0.01, 0.18, 0.44], "900 K": [-0.28, -0.09, 0.13, 0.4]}, "conductivity_mass_in_electron_masses": {"300 K": [0.34, 0.34, 0.44, 1.2], "600 K": [0.38, 0.39, 0.49, 1.3], "900 K": [0.49, 0.5, 0.62, 1.6]}, "seebeck_mass_in_electron_masses": {"300 K": [0.33, 0.33, 0.35, 0.93], "600 K": [0.34, 0.35, 0.39, 0.8], "900 K": [0.4, 0.4, 0.46, 0.73]}, "highest_power_factor_over_relaxation_time_1e10_W_per_m_K2_s": {"300 K": 2.3, "600 K": 6.1, "900 K": 11}, "doping_at_that_power_factor_per_cm3": {"300 K": 2e+19, "600 K": 5e+19, "900 K": 1e+20}, "seebeck_coefficient_at_that_power_factor_microvolt_per_K": {"300 K": -137, "600 K": -137, "900 K": -136}, "gap_of_these_bands_eV": 1.97}, "ground_state": {"method": "r²SCAN+rVV10", "program": "dft", "energy_above_hull_meV_per_atom": 34, "magnetic_order": "none"}, "notes_on_the_results": {"notes": ["The bands are r²SCAN's, corrected by a fit to HSE06's own levels at 45 k-points. Near the edges the fit misses a point that is left out of it by about 5 meV, on average.", "The bands have a gap of 1.97 eV, against a gap of 1.15 eV in r²SCAN with spin–orbit coupling.", "Within 0.3 eV of their bottom, the conduction bands have minima at Γ (one valley).", "The remaining notes are on the crystal's structure and ground state.", "The crystal's relaxation moved far from the starting structure."]}, "run_times": {"this_property": ["r²SCAN single point (8 atoms, 4×4×4 k-mesh): 23 s on 4 vCPUs (AMD EPYC).", "r²SCAN single point (8 atoms, 6×6×6 k-mesh): 16 s on 16 vCPUs (AMD EPYC).", "r²SCAN single point with band energies (8 atoms, 4×4×4 k-mesh, bands at 228 k-points): 14 s on 16 vCPUs (AMD EPYC).", "r²SCAN single point with band energies (8 atoms, 4×4×4 k-mesh, bands at 7 k-points): 22 s on 4 vCPUs (AMD EPYC).", "r²SCAN+SOC single point with band energies, 6 runs (8 atoms, 4×4×4 k-mesh): from 14 s (bands at 19 k-points) to 79 s (bands at 82 k-points) on 16 vCPUs, summing to 3.5 min.", "Gaussian-process model of a hybrid's correction to the bands, 3 runs: 2 to 3 s each on 4 vCPUs (Intel Xeon), summing to 7 s.", "HSE06+SOC single point with band energies, 2 runs (8 atoms, 3×3×3 k-mesh, light settings): 70 s (bands at 13 k-points) and 3.1 min (bands at 18 k-points) on 16 vCPUs.", "BoltzTraP2, band interpolation and Boltzmann transport (8 atoms, 12 bands, 325 irreducible k-points): 9 s on 4 vCPUs (Intel Xeon).", "BoltzTraP2, band interpolation and search for valleys (8 atoms, 12 bands, 325 irreducible k-points): 4 s on 4 vCPUs (Intel Xeon).", "Together these used 2.3 vCPU-hours."]}}